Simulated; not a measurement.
{"formula": "AgI", "space_group": "F-43m", "property": "relaxed structure and ground state", "method": {"name": "PBE", "program": "dft", "in_general": "The crystal is relaxed with density functional theory in a plane-wave PAW code, using PBE, a GGA functional, with spin. DFT starts from a learned potential's guess (PET-MAD or PET-OMat) where that lies near the starting structure, and from the starting structure too where the guess goes far. A few collinear magnetic orders are tried wherever a moment survives, and the relaxation keeps the starting symmetry unless such an order lowers it. All this is at 0 K, for perfectly ordered crystals, without zero-point energy, spin–orbit coupling, a Hubbard U or long-range dispersion forces.", "caveats": ["Spin–orbit coupling, which is left out, may narrow this gap. In our tests on 207 iodides, pooled over methods from PBE and r²SCAN to hybrids and G₀W₀, it took 0.2 eV off the gap in the median, and up to 0.5."]}, "values": {"volume_Å3_per_atom": 36.39, "density_g_per_cm3": 5.36, "formation_energy_eV_per_atom": -0.274, "band_gap_eV": 1.34, "least_direct_gap_eV": 1.34, "magnetic_order": "none"}, "structure": {"cell": {"a": 6.628}, "sites": [["Ag", "4a", 0, 0, 0], ["I", "4c", 0.25, 0.25, 0.25]], "relaxed_in": "PBE", "starting_structure": "a measured one from the Crystallography Open Database", "before_relaxation": {"space_group": "F-43m", "cell": {"a": 6.499}, "sites": [["Ag", "4a", 0, 0, 0], ["I", "4c", 0.25, 0.25, 0.25]]}}, "measured": ["Measured at an unlisted temperature: a = 6.499 Å (Hull and Keen, Physical Review B, 1999; COD 9011693). The relaxed volume is 6.1% larger."], "notes_on_the_results": {"notes": ["Relaxed AgI: space group F-43m, 2 atoms in the primitive cell, 36.39 Å³ per atom, 5.36 g/cm³", "Neighbours: Ag has 4 I at 2.87 Å [AgI₄ tetrahedron]. I has 4 Ag at 2.87 Å.", "Formation energy: −0.274 eV per atom, from fcc Ag (space group Fm-3m) and solid I₂ (space group Cmce).", "Magnetism: no moments survive from a start with parallel spins.", "Band gap (PBE): 1.34 eV, direct, at Γ. Spin–orbit coupling, which is left out, may narrow this gap. In our tests on 207 iodides, pooled over methods from PBE and r²SCAN to hybrids and G₀W₀, it took 0.2 eV off the gap in the median, and up to 0.5."]}, "run_times": {"this_calculation": ["PBE single point (2 atoms, 5×5×5 k-mesh, spin-polarised): 4 s on 4 vCPUs (Intel Xeon).", "PBE relaxation, 2 runs (2 atoms, 3 steps): 2 s (8×8×8 k-mesh) and 4 s (5×5×5 k-mesh) on 4 vCPUs.", "PBE single point with band energies, 2 runs (2 atoms, 5×5×5 k-mesh): 1 s (bands at 2 k-points) and 2 s (bands at 47 k-points) on 4 vCPUs.", "Together these used 52 vCPU-seconds."]}}